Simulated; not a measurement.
{"formula": "Al2SnOCl6", "space_group": "P2_1/c", "property": "Bader charges", "method": {"name": "r²SCAN+rVV10, with Bader's analysis of the density", "program": "our DFT code", "known_error": "In our tests on over 100 crystals, our DFT code's and VASP's mean charges of an element differed by 0.01 e in the median, and by about 0.3 e at most, in perchlorates, where our DFT code's match a calculation with all the electrons."}, "notes": ["Sites are numbered by element in the order of the structure's list, and are given only where an element's atoms differ by 0.05 e or more.", "A Bader charge is not an oxidation state: in a salt it's usually smaller, and in an alloy it also counts how the atoms share the space.", "Our own script averages the atoms' charges, and gives any maximum of the density on a bond between two like atoms of a non-metal or metalloid to those atoms.", "The values leave out spin–orbit coupling.", "The remaining notes are on the crystal's structure and ground state.", "The gap of a halide in r²SCAN+rVV10 is typically 25 to 35% too narrow, by our tests.", "With spin–orbit coupling a gap in r²SCAN+rVV10 is usually too narrow, so it needn't be nearer the real one than the gap without."], "caution": "The crystal's structure or ground state is in some doubt; see the notes after the results.", "structure": {"cell": {"a": 9.337, "b": 12.003, "c": 12.432, "beta": 132.04}, "sites": [["Al", "4e", 0.0511, 0.0112, 0.1272], ["Al", "4e", 0.3649, 0.6163, 0.6313], ["Sn", "4e", 0.2279, 0.5219, 0.0191], ["O", "4e", 0.1415, 0.558, 0.5551], ["Cl", "4e", 0.0047, 0.1396, 0.4747], ["Cl", "4e", 0.0608, 0.0908, 0.8037], ["Cl", "4e", 0.2545, 0.1257, 0.2907], ["Cl", "4e", 0.3016, 0.7246, 0.47], ["Cl", "4e", 0.4398, 0.5161, 0.3192], ["Cl", "4e", 0.4953, 0.6869, 0.8358]], "relaxed_in": "r²SCAN+rVV10", "starting_structure": "a measured one from the Crystallography Open Database"}, "values": {"mean_charges_e": {"Al": 2.5, "Sn": 1.35, "O": -1.73, "Cl": -0.77}, "charges_of_unlike_sites_e": {"Cl1": -0.62, "Cl2": -0.8, "Cl3": -0.82, "Cl4": -0.81, "Cl5": -0.77, "Cl6": -0.81}, "mean_basin_volumes_Å3": {"Al": 4.2, "Sn": 24.3, "O": 17.7, "Cl": 34.3}}, "ground_state": {"method": "r²SCAN+rVV10", "program": "our DFT code", "energy_above_hull_meV_per_atom": 12, "magnetic_order": "none"}, "notes_on_the_results": {"notes": ["The remaining notes are on the crystal's structure and ground state.", "The ground state's band edges weren't searched for again with spin–orbit coupling, so its gap with that may be too wide."]}, "run_times": {"this_property": ["Our DFT code, r²SCAN+rVV10 single point with Bader charges (40 atoms, 36 k-points): 36 s on 16 vCPUs (AMD EPYC)."]}}